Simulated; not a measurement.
{"formula": "Y4PdAu3", "space_group": "Pmm2", "property": "Mössbauer parameters", "of": {"nucleus": "197Au"}, "method": {"name": "r²SCAN", "program": "dft", "known_error": "Those of linear gold(I) were 11 to 38% too small, and those of square-planar gold(III) up to 1.9 mm/s off, most of all where the measured one is near zero."}, "notes": ["Spin–orbit coupling is left out, which can move the gradients at and beside Au. In our tests it moved some heavy elements' by next to nothing, and Bi's in Bi₂Se₃ by over half.", "The line was fitted to shifts from −1.47 to +2.45 mm/s, so one outside that range may be further off."], "values": {"sites": {"Au1": {"isomer_shift_mm_per_s": null, "quadrupole_splitting_mm_per_s": -2.09, "Vzz_1e21_V_per_m2": -18.2, "asymmetry": 0.72, "Vzz_axis": "along b"}, "Au2": {"isomer_shift_mm_per_s": null, "quadrupole_splitting_mm_per_s": 2.08, "Vzz_1e21_V_per_m2": 19.5, "asymmetry": 0.15, "Vzz_axis": "along a"}, "Au3": {"isomer_shift_mm_per_s": null, "quadrupole_splitting_mm_per_s": 2.12, "Vzz_1e21_V_per_m2": 19.3, "asymmetry": 0.44, "Vzz_axis": "along a"}}}, "structure": {"cell": {"a": 3.755, "b": 4.638, "c": 10.779}, "sites": [["Y", "1a", 0, 0, 0], ["Y", "1b", 0, 0.5, 0.2829], ["Y", "1c", 0.5, 0, 0.5106], ["Y", "1d", 0.5, 0.5, 0.7796], ["Pd", "1a", 0, 0, 0.729], ["Au", "1b", 0, 0.5, 0.5595], ["Au", "1c", 0.5, 0, 0.2318], ["Au", "1d", 0.5, 0.5, 0.0554]], "relaxed_in": "r²SCAN", "starting_structure": "a calculated one from the Alexandria database"}, "ground_state": {"method": "r²SCAN", "program": "dft", "energy_above_hull_meV_per_atom": 0, "magnetic_order": "none"}, "notes_on_the_results": {"notes": ["The parameters are for atoms at rest. Velocities are for the γ ray of 77.3 keV. The splitting has the sign of eQVzz, for the ground level's tabulated quadrupole moment Q of +547 mb (Stone, IAEA, INDC(NDS)-0833, 2021). A site's number counts its element's sites in the structure's order.", "At Au1 the isomer shift comes out as +7.02 mm/s.", "At Au2 the isomer shift comes out as +6.55 mm/s.", "At Au3 the isomer shift comes out as +6.66 mm/s.", "By Löwdin's projections in the DFT code, Au1's d orbitals hold 9.57 electrons, and dxy + dx²−y² − (dxz + dyz)/2 − dz² is +0.01, with z along the axis of Vzz; Au2's d orbitals hold 9.58 electrons, and dxy + dx²−y² − (dxz + dyz)/2 − dz² is −0.02, with z along the axis of Vzz; Au3's d orbitals hold 9.57 electrons, and dxy + dx²−y² − (dxz + dyz)/2 − dz² is −0.03, with z along the axis of Vzz. These counts move charge from anions to cations, so they compare only between sites with like neighbours, and to about 0.03 electron. A positive imbalance makes Vzz more positive, but uneven p orbitals, which aren't counted, often outweigh it.", "The isomer shift is against a source in Pt, from the density at the nucleus by a straight line that is fitted to the measured shifts of 12 sites. It misses those by nearly a fifth of their range, so the shift isn't given as a value."]}, "run_times": {"this_property": ["r²SCAN single point with electric field gradients (8 atoms, 2,080 k-points): 3.0 min on 4 vCPUs (Intel Xeon).", "r²SCAN single point with electric field gradients on a coarser k-mesh as a check (8 atoms, 960 k-points): 2.4 min on 4 vCPUs (Intel Xeon).", "r²SCAN single point (8 atoms, 480 k-points): 53 s on 4 vCPUs (AMD EPYC).", "Together these used 25 vCPU-minutes."]}}